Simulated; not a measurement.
{"formula": "Pu5Ir3", "space_group": "I4/mcm", "property": "orbital make-up of the electronic states", "method": {"name": "r²SCAN, with Löwdin's projections of the states", "program": "our DFT code", "known_error": "In our tests on 61 crystals, our DFT code and VASP agreed within 0.05 eV on a centre and 1 point on a share nine times in ten, but another choice of orbitals often changes a share by 10 to 60% of itself, and typically moves a centre by 0.1 eV, or by 0.3 for an early metal's d and 0.7 for a metal's p."}, "notes": ["Our DFT code projects the states on free atoms' orbitals, made orthogonal by Löwdin's method, and our own script averages over energy, so counts and shares are approximate.", "A shell's centre is the mean energy of the middle 80% of its filled states, over all its element's atoms, and its marks are the means around their 10% and 90% points. Its count includes its share of the bonds, so a formally empty shell has one too.", "Energies are from the Fermi level, and states are counted down to −12 eV, or −17 for Pu 6d. A shell may have gaps between its marks, so its centre is a mean and needn't be a level. Weight in a distant band can pull a mark far out, and the centre too.", "In reality the 5f states of Pu are much changed by spin–orbit coupling and by correlation, which are left out, so their figures are only a rough guide.", "Densities of states are of both spins, and are converged to about 5%, except beside narrow peaks and in dips. Those at the Fermi level are averaged over about 0.1 eV, so beside a steep edge they take in its tail.", "The rest of the states lies in shells that aren't named, such as most elements' outer s, or in no orbital, as between the atoms. Most metals' empty p shells aren't projected on, so their neighbours' counts and shares take in part of that weight.", "The d shell of Pu is wide enough to take in part of the neighbours' states, so its weight in the filled states and at the Fermi level can be too high.", "These states are calculated without spin–orbit coupling, which would split Ir 5d.", "The remaining notes are on the crystal's structure and ground state.", "A partly filled 5f shell has several states in r²SCAN, and a calculation can end in one that is up to 0.1 eV per atom above the lowest, with another gap and another ranking of the magnetic orders. In our tests, r²SCAN's volumes for metals with moments on plutonium ran from 6% too small to 10% too large.", "The ground state's moments on plutonium are the spins alone, without the orbital moments that spin–orbit coupling brings. The real moments on plutonium, and their order, may be quite different, and in many such metals they vanish.", "DFT can miss strong correlation in the 5f bands of plutonium, so the real states at the Fermi level may be quite different.", "r²SCAN can give a metal moments that are too large, or that the real one lacks, and can choose the wrong order."], "values": {"filled_shells": {"Pu 6d": {"electrons_per_atom": 2.3, "centre_eV": -2.65, "lower_mark_eV": -4.4, "upper_mark_eV": -0.5}, "Pu 5f": {"electrons_per_atom": 5.3, "centre_eV": -1.22, "lower_mark_eV": -2.5, "upper_mark_eV": -0.4}, "Ir 5d": {"electrons_per_atom": 7.8, "centre_eV": -2.93, "lower_mark_eV": -4.0, "upper_mark_eV": -1.5}}, "states_at_the_fermi_level_per_eV_per_atom": 1.4, "mean_states_per_eV_per_atom_in_ranges_from_the_fermi_level": {"−1.5 to 0 eV": 2.11, "−0.3 to 0 eV": 1.2, "0 to 0.3 eV": 1.78, "0 to 1.5 eV": 1.5}, "shares_at_the_fermi_level_percent": {"Pu 5f": 74, "Pu 6d": 14, "Ir 5d": 8, "the rest": 4}, "states_at_the_fermi_level_per_eV_per_atom_of_its_element": {"Pu 6d": 0.31, "Pu 5f": 1.66, "Ir 5d": 0.3}}, "structure": {"cell": {"a": 10.912, "c": 6.025}, "sites": [["Pu", "4b", 0, 0.5, 0.25], ["Pu", "16k", 0.0865, 0.2173, 0], ["Ir", "4a", 0, 0, 0.25], ["Ir", "8h", 0.155, 0.655, 0]], "relaxed_in": "r²SCAN", "starting_structure": "a measured one from the Crystallography Open Database"}, "ground_state": {"method": "r²SCAN", "program": "our DFT code", "energy_above_hull_meV_per_atom": 0, "magnetic_order": "antiferromagnetic"}, "notes_on_the_results": {"notes": ["Within 1.5 eV of the Fermi level the density of states, per eV and atom and averaged over about 0.1 eV, is highest (3.30) at −1.30 eV. It stays above half of that from −1.73 to −0.33 eV, which reaches beyond those 1.5 eV. Within 1.5 eV of the Fermi level it is lowest (1.13) at −0.15 eV."]}, "run_times": {"this_property": ["Our DFT code, r²SCAN single point with density of states (32 atoms, 96 k-points, 396-point k-mesh for the density of states, spin-polarised): 13 min on 16 vCPUs (AMD EPYC)."]}}